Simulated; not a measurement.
{"formula": "Ag2HgGeTe3Se", "space_group": "Cm", "property": "surface energy and band edges", "of": {"face": "(0 1 0)", "terminations": ["HgGeTeSe, with AgTe at 2.03 Å beneath it as cut", "AgTe, with AgTe at 0.36 Å beneath it as cut"]}, "method": {"name": "r²SCAN+rVV10 on a slab", "program": "dft"}, "notes": ["The cut breaks 1.8 Ag–Se (2.59 Å), 1.8 Ag–Te (2.78 Å), 1.8 Ge–Te (2.62 Å) and 1.8 Hg–Te (2.82 Å) bonds per nm², for the two new faces together.", "The slab's two sides differ, so its energy and stress are their means, and any pair of numbers is in the order of the terminations.", "The slab is bare and stoichiometric. A learned potential (PET-OMat) chose its cut.", "The values leave out spin–orbit coupling.", "The remaining notes are on the crystal's structure and ground state.", "The ground state's two gaps alone don't show whether spin–orbit coupling has inverted the bands.", "r²SCAN+rVV10 puts Cu's and Ag's filled d levels too high, so such a compound's gap is typically 0.6 to 1.1 eV too narrow, and can close.", "With spin–orbit coupling a gap in r²SCAN+rVV10 is usually too narrow, unless the bands are inverted, so it needn't be nearer the real one than the gap without."], "caution": "Some of these results are doubtful; see the notes after them.", "structure": {"cell": {"a": 8.814, "b": 8.83, "c": 7.515, "beta": 125.11}, "sites": [["Ag", "4b", 0, 0.2282, 0], ["Hg", "2a", 0.5667, 0, 0.4969], ["Ge", "2a", 0.0344, 0, 0.4705], ["Te", "2a", 0.6693, 0, 0.2061], ["Te", "4b", 0.1261, 0.2315, 0.7309], ["Se", "2a", 0.1574, 0, 0.2616]], "relaxed_in": "r²SCAN+rVV10", "starting_structure": "a calculated one from the Open Quantum Materials Database", "slab": {"atoms": 40, "thickness_A": 22.1, "surface_cell": {"a": 7.52, "b": 7.61, "gamma": 108.7}}}, "values": {"mean_surface_energy_J_per_m2": null, "ionisation_energy_eV": null, "electron_affinity_eV": null}, "ground_state": {"method": "r²SCAN+rVV10", "program": "dft", "energy_above_hull_meV_per_atom": 27, "magnetic_order": "none"}, "notes_on_the_results": {"notes": ["As cut, the slab seems to have an electric field inside, from a polar cut or from charge that passes between its sides, and it wasn't relaxed. Another termination of this face needn't have one. Such a field tilts a slab's levels, and makes its energy depend on its thickness. So its figures are unreliable, and none is given as a value.", "The remaining notes are on the crystal's structure and ground state.", "The crystal's relaxation moved far from the starting structure."], "on_the_method": {"known_error": "None applies, since it gives no value."}}, "run_times": {"this_property": ["The learned potential PET-OMat, first guess at the structure, which DFT may not use (8 atoms): 6 s on 4 vCPUs (AMD EPYC).", "The learned potential PET-OMat, screening and relaxations of candidate slabs, 4 runs (at most 128 atoms): from 53 s (1 face) to 2.9 min (13 faces) on 16 vCPUs, summing to 5.6 min.", "r²SCAN+rVV10 single point, 27 runs: from 34 s (16 atoms, 84 k-points) to 6.4 min (64 atoms, 40 k-points, cell with vacuum) on 16 vCPUs (AMD EPYC), summing to 55 min.", "r²SCAN+rVV10 single point, 2 runs (8 atoms): 26 s (128 k-points) and 33 s (150 k-points) on 4 vCPUs (AMD EPYC).", "r²SCAN+rVV10 relaxation in a fixed cell, 8 runs (cell with vacuum): from 63 s (24 atoms, 9 k-points, 8 steps) to 4.3 min (64 atoms, 8 k-points, 10 steps) on 16 vCPUs (AMD EPYC), summing to 19 min.", "r²SCAN+rVV10 single point with band energies, 4 runs (cell with vacuum): from 1.9 min (40 atoms, 16 k-points, bands at 20 k-points) to 4.5 min (64 atoms, 15 k-points, bands at 17 k-points) on 16 vCPUs (AMD EPYC), summing to 15 min.", "r²SCAN+rVV10 single point with band energies (8 atoms, 75 k-points, bands at 1 k-point): 15 s on 4 vCPUs (AMD EPYC).", "HSE06 single point with band energies, 2 runs (8 atoms, 75 k-points): 52 s (bands at 2 k-points) and 63 s (bands at 5 k-points) on 16 vCPUs (AMD EPYC).", "HSE06 single point (8 atoms, 75 k-points): 1.9 min on 16 vCPUs (AMD EPYC).", "HSE06 single point (48 atoms, 6 k-points, cell with vacuum): 48 min on 32 vCPUs (AMD EPYC).", "Together these used 52 vCPU-hours.", "These runs were for 6 cuts of its faces together."]}}